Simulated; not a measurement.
{"material": "amorphous Si₇₉Al₁₁Ba₁₀ oxide", "family": "silicate glasses and oxynitrides", "design": {"base": "Si", "second": "Ba", "second_percent": 10, "third": "Al", "third_percent": 11, "fourth": null, "fourth_percent": 0, "nitrogen": 0}, "nominal_atomic_percent": {"Al": 3.87, "Ba": 3.51, "O": 64.85, "Si": 27.77}, "method": "One cell of this glass, which learned potentials quenched from the melt and DFT then relaxed. One cell's values scatter about the glass's. Springs kept the hot anions from pairing. So fast a quench leaves more disorder than a real glass has, and the composition may really crystallise or unmix. VASP then calculated the cells in r²SCAN+rVV10 at one k-point, without spin. A cell counts as relaxed if no force is over 0.15 eV/Å. A learned potential proposes how the ions follow a strain or a field, and directions in which it slides are pinned. That can leave one cell's modulus a fifth too high. The moduli are Voigt's averages, an upper bound. Neighbours are counted within 1.32 times the cation's usual distance to its three nearest anions, and their means are over the cations. The mean bond length averages each kind of bond's median. The formation energy is from the elements' crystals and molecules, whose runs had their own cutoff and k-meshes, with no correction. The electrons' responses are plain r²SCAN's. The spectrum is of independent electrons on a finer mesh, with the empty bands raised by HSE06's shift. Tauc's line is fitted where α is 30,000 to 200,000 per cm, and no gap is given where it ends well below the cells' lowest transitions. The index is at 633 nm, from ε∞ in a finite field, with that spectrum's dispersion.", "check_against_measurements": {"summary": "Against measurements on dense films and bulk glasses of oxides and oxynitrides, this method's mean error, and its root-mean-square error in a change, were: density 1% low and 5% (45 cases); Young's modulus 18% low and 21% (29 cases); index 1% high and 3% (34 cases); dielectric constant κ 3% low and 37% (76 cases); Tauc gap 13% low and 23% (31 cases, and 1 with no value). Over amorphous materials of all sorts, they were 1% high and 2% for 50 bond lengths, and 1% high and 13% for 53 coordination numbers. No formation energy or thermal conductivity was compared.", "properties": {"density": {"bar": "met", "least_change_taken_as_resolved": "12%"}, "Young's modulus": {"bar": "missed, with an error in a change of 21% (23% among films), against a bar of 11% and 64% for predicting no change", "least_change_taken_as_resolved": "26%"}, "refractive index": {"bar": "missed, with an error in a change of 4.1% among films, against a bar of 3.5% and 19% for predicting no change", "least_change_taken_as_resolved": "7%"}, "dielectric constant κ": {"bar": "missed, with an error in a change of 37% (45% among films), against a bar of 15% and 90% for predicting no change", "least_change_taken_as_resolved": "57%"}, "Tauc gap": {"bar": "missed, with an error in a change of 23%, against a bar of 9% and 39% for predicting no change", "least_change_taken_as_resolved": "26%"}, "mean bond length": {"bar": "missed, with an error in a change of 2.7% among films, against a bar of 2% and 22% for predicting no change", "least_change_taken_as_resolved": "4%"}, "mean coordination number": {"bar": "missed, with an error in a change of 13% (15% among films), against a bar of 10% and 69% for predicting no change", "least_change_taken_as_resolved": "17%"}}}, "atoms_in_the_cell": {"Al": 4, "Ba": 3, "O": 65, "Si": 28}, "density_g_per_cm3": 2.589, "youngs_modulus_gpa": 66.346, "mean_coordination": 4.229, "mean_bond_length_angstrom": 1.789, "formation_energy_ev_per_atom": -3.023, "static_dielectric_constant": 5.303, "refractive_index": 1.51, "tauc_gap_ev": 6.746, "bulk_modulus_gpa": 40.554, "shear_modulus_gpa": 27.028, "electronic_dielectric_constant": 2.251, "hse06_gap_between_levels_at_gamma_ev": 5.61, "failures": [], "structure_from_the_learned_potential": {"cubic_cell_side_angstrom": 11.51, "positions_angstrom": {"Al": [[9.828, 0.076, 9.824], [7.207, 10.554, 0.365], [4.661, 9.226, 0.405], [4.823, 4.695, 9.901]], "Ba": [[7.049, 10.95, 5.619], [11.028, 6.789, 9.016], [7.375, 8.265, 2.867]], "O": [[3.975, 6.24, 9.311], [5.543, 9.171, 4.525], [9.658, 1.701, 9.234], [7.781, 3.678, 1.575], [5.563, 2.487, 0.755], [0.423, 2.192, 6.882], [6.207, 4.806, 8.788], [9.985, 3.476, 2.846], [4.269, 5.406, 6.946], [11.308, 11.215, 6.331], [1.762, 3.015, 8.874], [2.941, 6.019, 2.455], [6.361, 4.796, 11.176], [7.907, 0.027, 7.802], [3.626, 5.272, 11.456], [4.052, 10.676, 11.122], [2.449, 2.052, 11.094], [1.15, 4.815, 7.069], [7.589, 9.083, 8.651], [10.059, 8.937, 6.552], [10.95, 6.556, 6.23], [5.516, 1.754, 3.311], [2.913, 10.359, 6.36], [1.793, 6.076, 4.863], [10.473, 10.356, 8.749], [3.418, 10.691, 3.825], [8.387, 1.284, 2.68], [7.801, 6.649, 9.667], [4.522, 6.026, 4.499], [0.943, 9.099, 7.565], [0.932, 1.573, 1.518], [11.004, 0.1, 11.119], [3.242, 7.796, 7.228], [5.633, 10.858, 9.021], [5.219, 4.732, 1.958], [3.224, 9.72, 8.867], [1.482, 6.587, 10.341], [11.369, 4.332, 4.843], [5.865, 7.383, 7.797], [4.367, 0.895, 5.537], [4.411, 3.498, 5.08], [6.622, 2.202, 5.653], [8.05, 11.069, 10.343], [10.723, 3.947, 8.436], [3.061, 8.163, 4.064], [8.529, 10.323, 1.438], [8.232, 3.279, 7.551], [3.585, 1.054, 1.743], [6.109, 0.038, 1.32], [9.9, 2.101, 0.721], [8.904, 7.341, 4.607], [6.372, 9.077, 0.083], [3.365, 0.774, 9.017], [10.633, 0.039, 2.28], [8.663, 4.15, 9.928], [8.543, 7.017, 7.268], [3.664, 7.927, 11.32], [6.592, 4.761, 5.828], [4.252, 3.161, 9.562], [1.758, 0.866, 5.045], [8.837, 3.592, 5.12], [10.748, 1.761, 4.697], [2.774, 3.515, 1.753], [8.748, 10.458, 3.978], [4.588, 9.025, 2.119]], "Si": [[11.051, 0.915, 0.974], [2.566, 9.27, 7.487], [5.188, 2.105, 4.844], [6.283, 3.881, 1.063], [4.214, 9.268, 3.643], [4.369, 6.781, 7.775], [10.244, 3.275, 4.406], [11.043, 9.968, 7.317], [7.248, 10.673, 8.921], [7.402, 7.543, 8.317], [7.573, 3.473, 6.093], [0.557, 5.489, 5.7], [9.555, 7.485, 6.004], [4.989, 4.928, 5.587], [5.194, 1.233, 1.773], [0.659, 3.449, 7.823], [3.003, 6.68, 10.676], [2.425, 2.02, 1.167], [7.364, 5.087, 9.831], [9.306, 3.147, 8.774], [9.081, 11.245, 2.656], [4.085, 10.918, 9.56], [3.075, 11.451, 5.185], [3.062, 6.578, 3.986], [3.619, 4.862, 1.576], [8.973, 2.605, 1.938], [2.978, 2.227, 9.609], [0.301, 1.091, 5.715]]}}, "structure_relaxed_by_dft": {"cubic_cell_side_angstrom": 11.459, "positions_angstrom": {"Al": [[9.775, 0.082, 9.772], [7.182, 10.487, 0.361], [4.635, 9.183, 0.386], [4.802, 4.672, 9.855]], "Ba": [[7.028, 10.899, 5.606], [10.913, 6.859, 9.051], [7.342, 8.181, 2.848]], "O": [[3.95, 6.208, 9.263], [5.535, 9.123, 4.521], [9.655, 1.719, 9.209], [7.736, 3.608, 1.591], [5.516, 2.445, 0.744], [0.494, 2.2, 6.86], [6.184, 4.819, 8.745], [9.969, 3.444, 2.818], [4.237, 5.366, 6.905], [11.266, 11.183, 6.328], [1.74, 3.038, 8.902], [2.92, 6.013, 2.422], [6.341, 4.76, 11.137], [7.902, 0.084, 7.778], [3.624, 5.229, 11.398], [4.015, 10.638, 11.064], [2.512, 2.017, 11.062], [1.202, 4.817, 7.042], [7.54, 9.084, 8.595], [9.981, 8.912, 6.49], [10.901, 6.536, 6.247], [5.519, 1.722, 3.309], [2.873, 10.304, 6.308], [1.775, 6.084, 4.829], [10.393, 10.278, 8.716], [3.452, 10.671, 3.786], [8.369, 1.233, 2.708], [7.751, 6.662, 9.658], [4.504, 6.037, 4.46], [0.912, 9.04, 7.531], [0.917, 1.566, 1.497], [10.967, 0.047, 11.058], [3.192, 7.738, 7.164], [5.596, 10.854, 8.958], [5.197, 4.692, 1.964], [3.215, 9.653, 8.807], [1.463, 6.523, 10.282], [11.321, 4.33, 4.841], [5.813, 7.377, 7.762], [4.336, 0.901, 5.544], [4.383, 3.496, 5.008], [6.587, 2.2, 5.657], [8.013, 11.048, 10.307], [10.686, 3.97, 8.37], [3.036, 8.166, 4.023], [8.494, 10.236, 1.439], [8.206, 3.293, 7.52], [3.56, 1.028, 1.782], [6.089, 0.003, 1.33], [9.833, 2.031, 0.709], [8.85, 7.247, 4.588], [6.338, 9.032, 0.021], [3.304, 0.763, 8.935], [10.607, 11.452, 2.277], [8.647, 4.166, 9.888], [8.493, 6.994, 7.257], [3.633, 7.883, 11.278], [6.56, 4.764, 5.789], [4.268, 3.131, 9.476], [1.739, 0.858, 4.976], [8.78, 3.601, 5.068], [10.675, 1.758, 4.709], [2.753, 3.493, 1.768], [8.732, 10.338, 3.983], [4.615, 8.979, 2.101]], "Si": [[11.008, 0.866, 0.963], [2.533, 9.212, 7.432], [5.166, 2.097, 4.834], [6.248, 3.832, 1.062], [4.22, 9.235, 3.619], [4.328, 6.743, 7.728], [10.201, 3.278, 4.39], [10.97, 9.919, 7.277], [7.212, 10.673, 8.878], [7.348, 7.539, 8.291], [7.539, 3.48, 6.066], [0.566, 5.488, 5.695], [9.5, 7.434, 5.983], [4.96, 4.922, 5.536], [5.169, 1.197, 1.782], [0.687, 3.469, 7.801], [2.981, 6.637, 10.623], [2.42, 1.997, 1.179], [7.337, 5.087, 9.795], [9.287, 3.16, 8.734], [9.058, 11.142, 2.667], [4.046, 10.874, 9.497], [3.06, 11.405, 5.146], [3.038, 6.58, 3.952], [3.6, 4.837, 1.571], [8.941, 2.551, 1.945], [2.977, 2.219, 9.559], [0.311, 1.105, 5.699]]}}, "run_times": ["melt and quench on the learned potential PET-MAD-S 1.6 (with VASP's single points, to correct its pressure), 6 runs (100 to 102 atoms): 6,577 to 7,485 s each on 4 vCPUs (AMD EPYC).", "r²SCAN+rVV10 relaxation in VASP, 6 runs (100 to 102 atoms): 449 to 1,007 s each on 16 vCPUs (AMD EPYC, Intel Xeon).", "r²SCAN response to a field in VASP, 4 runs (100 to 102 atoms): 781 to 2,926 s each on 16 vCPUs (AMD EPYC, Intel Xeon).", "r²SCAN+rVV10 force constants in VASP, 4 runs (100 to 102 atoms): 628 to 1,452 s each on 16 vCPUs (AMD EPYC).", "r²SCAN+rVV10 elastic constants in VASP, 5 runs (100 to 102 atoms): 781 to 1,456 s each on 16 vCPUs (AMD EPYC, Intel Xeon).", "HSE06 levels in VASP, 4 runs (100 to 102 atoms): 136 to 250 s each on 16 vCPUs (AMD EPYC, Intel Xeon).", "r²SCAN optical spectrum in VASP, 4 runs (100 to 102 atoms): 597 to 978 s each on 16 vCPUs (AMD EPYC, Intel Xeon).", "r²SCAN response to a field in VASP (again, by damped steps, as the Born charges had missed their sum rule), 2 runs (100 to 102 atoms): 2,104 to 3,103 s each on 16 vCPUs (AMD EPYC).", "r²SCAN+rVV10 elastic constants in VASP, with no result: 1,133 s on 16 vCPUs (Intel Xeon)."]}